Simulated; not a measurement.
{"material": "amorphous Si₀.₇Er₀.₃O₁.₈₅ on 4H-SiC", "family": "amorphous insulators on GaN and silicon carbide", "design": {"channel": "4H-SiC", "host": "Si", "guest": "Er", "share": 0.3, "nitrogen": 0}, "what": "one cell of amorphous Si₀.₇Er₀.₃O₁.₈₅", "formula": "Er12O74Si28", "method": "Quenched from the melt with the learned potential PET-MAD, which also gave the vibrations, and relaxed with its cell in r²SCAN (our DFT code). The gap with vibrations is from one snapshot, so its difference from the gap at rest is noisy. A gap is at Γ. It passes over one filled level for every 20 anions, and up to as many empty ones that are spread over fewer than ten atoms. The optical permittivity is from r²SCAN in VASP.", "check_against_measurements": {"summary": "Barriers for holes were compared with 18 photoemission values from three groups, mostly of simple oxides on GaN. A change of insulator within one group's values was 0.63 eV off, against 1.03 eV for predicting no change, but among the metal oxides alone it was hardly better than predicting no change. Barriers for electrons failed the same check (1.6 eV off, no better than no change), and oxynitrides, the interface's own dipole and the other properties are unchecked.", "properties": {"barrier for holes": {"bar": "missed, with an error in a change of 0.63 eV, where 0.5 was allowed and predicting no change gives 1.03", "least_change_taken_as_resolved": "0.65 eV"}}, "failed": {"barrier for electrons": "an error in a change of 1.63 eV, against a bar of 0.50 and 1.60 for predicting no change"}}, "known_limit": "Against 12 measured cases on GaN and SiC, ten of this method's conduction edges were within about 0.8 eV, as often high as low. MgO's was about 3 eV too low, and that of an oxide of Al and Ti 1.5 eV too high. So a change in the barrier for electrons between insulators was no better than predicting none. Where our DFT code holds a lanthanide's 4f shell in the core, it uses pslibrary's PAW files with an added f projector. That projector was set by agreement with VASP, so a repeat in VASP isn't wholly independent.", "caveats": ["The learned potential treated Er as Y. DFT has Er with its 4f shell in the core, so the edges leave out any 4f levels.", "By our own rule, a cell is partly crystallised if its cations' strongest Bragg peak is over half a perfect crystal's. Glassy ones have 0.15 to 0.4 of it, and some lie between.", "The hybrid's gaps of these glasses can miss those of real films by about 2 eV either way. Silica's is 9.9 eV against a measured 8.9 (Afanas'ev and Stesmans, 2000), and MgO's barriers on GaN are 2.3 eV for holes and 0.1 for electrons, against a measured 1.2 and 2.8 (Supardan and colleagues, 2019)."], "quench_ps": 14.1, "partly_crystallised": false, "density_g_cm3": 4.054, "optical_permittivity_zz": 2.555, "gap_ev": {"r2scan": 4.902, "hse06": 6.022, "dielectric_dependent_pbe0": 8.19, "dielectric_dependent_pbe0_with_vibrations": 7.47}, "cations": {"Er": {"anions_around": 6.417, "median_bond_angstrom": 2.299}, "Si": {"anions_around": 4.0, "median_bond_angstrom": 1.621}}, "largest_force_left_ev_angstrom": 0.03, "structure_from_learned_potential": {"lattice_angstrom": [[11.846, 0.0, 0.0], [0.0, 11.846, 0.0], [0.0, 0.0, 11.846]], "sites_fractional": [["O", 0.7947, 0.9144, 0.4709], ["O", 0.5105, 0.6161, 0.9877], ["O", 0.2354, 0.0794, 0.5901], ["Si", 0.5079, 0.2887, 0.6577], ["O", 0.5472, 0.092, 0.9684], ["Si", 0.4695, 0.8923, 0.5425], ["Si", 0.8051, 0.2392, 0.1798], ["O", 0.9499, 0.3756, 0.9075], ["Si", 0.8775, 0.9762, 0.9748], ["O", 0.0761, 0.4169, 0.2456], ["O", 0.591, 0.7325, 0.8183], ["O", 0.8035, 0.2609, 0.7917], ["O", 0.0441, 0.9981, 0.227], ["O", 0.0404, 0.745, 0.7845], ["O", 0.0754, 0.05, 0.7356], ["Si", 0.3084, 0.5547, 0.6998], ["Er", 0.6617, 0.2262, 0.9006], ["Si", 0.287, 0.8173, 0.3814], ["O", 0.1201, 0.1764, 0.0895], ["Si", 0.4412, 0.1138, 0.0486], ["O", 0.9127, 0.16, 0.157], ["Er", 0.6652, 0.9919, 0.0943], ["Er", 0.1864, 0.2772, 0.6331], ["Si", 0.7451, 0.4595, 0.0776], ["O", 0.2769, 0.8681, 0.072], ["O", 0.6919, 0.9631, 0.271], ["O", 0.3547, 0.6978, 0.3543], ["O", 0.4998, 0.7824, 0.6178], ["Si", 0.6952, 0.615, 0.2853], ["O", 0.5676, 0.9133, 0.4498], ["O", 0.7579, 0.5734, 0.3995], ["O", 0.1427, 0.4214, 0.9633], ["Er", 0.1738, 0.0639, 0.8922], ["O", 0.8428, 0.9185, 0.0943], ["O", 0.4557, 0.0062, 0.6149], ["O", 0.5375, 0.3067, 0.7885], ["Si", 0.3888, 0.5596, 0.9454], ["O", 0.3149, 0.1204, 0.0033], ["Er", 0.4046, 0.502, 0.4517], ["O", 0.3892, 0.5425, 0.8113], ["O", 0.1224, 0.3017, 0.4407], ["Er", 0.9933, 0.9012, 0.3725], ["O", 0.6536, 0.7983, 0.0211], ["O", 0.8308, 0.6903, 0.7882], ["O", 0.2752, 0.3174, 0.2573], ["Si", 0.3759, 0.8913, 0.165], ["Si", 0.4523, 0.6684, 0.2609], ["Er", 0.929, 0.326, 0.4206], ["Er", 0.5086, 0.4051, 0.1306], ["O", 0.8271, 0.2589, 0.5483], ["O", 0.1622, 0.2463, 0.8369], ["O", 0.4393, 0.821, 0.9394], ["Si", 0.8803, 0.6124, 0.4497], ["O", 0.8388, 0.365, 0.1174], ["Si", 0.0251, 0.0887, 0.1291], ["Si", 0.1236, 0.9954, 0.6222], ["O", 0.7757, 0.0547, 0.9385], ["O", 0.6922, 0.1052, 0.4436], ["O", 0.155, 0.7877, 0.3762], ["O", 0.6962, 0.1896, 0.1181], ["O", 0.694, 0.8542, 0.6644], ["O", 0.7768, 0.06, 0.6398], ["O", 0.3204, 0.0418, 0.7907], ["O", 0.5716, 0.6572, 0.3297], ["Si", 0.1681, 0.778, 0.7517], ["Er", 0.2595, 0.2893, 0.0741], ["O", 0.8234, 0.5541, 0.0231], ["O", 0.8219, 0.4754, 0.7358], ["O", 0.3731, 0.5957, 0.5898], ["O", 0.7636, 0.7091, 0.2233], ["O", 0.3824, 0.2143, 0.6531], ["Si", 0.3538, 0.0787, 0.6684], ["O", 0.942, 0.7177, 0.3896], ["Er", 0.086, 0.6131, 0.3162], ["O", 0.6752, 0.5055, 0.1939], ["Si", 0.7964, 0.5999, 0.6904], ["O", 0.3741, 0.4435, 0.0149], ["O", 0.9053, 0.8746, 0.6683], ["Si", 0.0825, 0.3535, 0.8602], ["O", 0.2409, 0.4376, 0.679], ["O", 0.6489, 0.3965, 0.0069], ["O", 0.3449, 0.8667, 0.4925], ["O", 0.2938, 0.6569, 0.9787], ["O", 0.0086, 0.637, 0.1482], ["Si", 0.1788, 0.374, 0.3335], ["O", 0.2252, 0.6595, 0.7316], ["O", 0.3164, 0.9098, 0.2844], ["Si", 0.6109, 0.7482, 0.6871], ["O", 0.6113, 0.2092, 0.6136], ["Si", 0.7288, 0.1665, 0.5626], ["O", 0.0472, 0.9948, 0.5108], ["O", 0.8964, 0.8618, 0.8975], ["O", 0.965, 0.5083, 0.424], ["O", 0.4286, 0.538, 0.2339], ["O", 0.2205, 0.8393, 0.8663], ["Si", 0.9167, 0.7964, 0.7792], ["Si", 0.8855, 0.3629, 0.78], ["Si", 0.6818, 0.9758, 0.402], ["Er", 0.8449, 0.7344, 0.0714], ["O", 0.4485, 0.2352, 0.1144], ["Er", 0.999, 0.4701, 0.0788], ["O", 0.8032, 0.2774, 0.308], ["O", 0.4555, 0.999, 0.1344], ["O", 0.2257, 0.4923, 0.3888], ["O", 0.6684, 0.628, 0.6501], ["O", 0.8753, 0.63, 0.5841], ["O", 0.4802, 0.3819, 0.5614], ["Si", 0.3079, 0.792, 0.9614], ["Si", 0.7935, 0.9294, 0.6109], ["O", 0.0038, 0.0286, 0.9985], ["O", 0.0201, 0.3603, 0.7262], ["Si", 0.5545, 0.7436, 0.9477], ["O", 0.1712, 0.8669, 0.6498], ["O", 0.4518, 0.7742, 0.1735]]}, "structure_after_r2scan": {"lattice_angstrom": [[12.613, 0.019, -0.594], [0.019, 11.141, 0.53], [-0.594, 0.53, 11.648]], "sites_fractional": [["O", 0.7565, 0.9252, 0.4947], ["O", 0.5004, 0.5908, 0.9921], ["O", 0.2438, 0.0845, 0.5566], ["Si", 0.5212, 0.3054, 0.6368], ["O", 0.5621, 0.1131, 0.0096], ["Si", 0.4634, 0.9018, 0.541], ["Si", 0.8569, 0.198, 0.1859], ["O", 0.9495, 0.3705, 0.9157], ["Si", 0.8567, 0.9753, 0.9773], ["O", 0.0476, 0.4025, 0.2677], ["O", 0.5907, 0.6909, 0.8162], ["O", 0.8097, 0.2473, 0.8025], ["O", 0.0314, 0.9945, 0.209], ["O", 0.049, 0.799, 0.805], ["O", 0.1079, 0.0736, 0.7048], ["Si", 0.2752, 0.5649, 0.699], ["Er", 0.6764, 0.2132, 0.9053], ["Si", 0.296, 0.802, 0.3757], ["O", 0.1486, 0.1238, 0.0562], ["Si", 0.4564, 0.1221, 0.073], ["O", 0.9711, 0.2165, 0.1251], ["Er", 0.6669, 0.9614, 0.0993], ["Er", 0.171, 0.2634, 0.6567], ["Si", 0.7408, 0.4339, 0.1219], ["O", 0.2986, 0.8902, 0.0302], ["O", 0.6761, 0.959, 0.28], ["O", 0.3871, 0.6911, 0.3724], ["O", 0.5159, 0.7766, 0.6024], ["Si", 0.7001, 0.6201, 0.2922], ["O", 0.545, 0.9595, 0.4522], ["O", 0.7699, 0.5862, 0.414], ["O", 0.1288, 0.4066, 0.9955], ["Er", 0.2138, 0.0653, 0.887], ["O", 0.8374, 0.908, 0.1034], ["O", 0.4384, 0.9894, 0.6393], ["O", 0.5579, 0.2667, 0.7704], ["Si", 0.3759, 0.5501, 0.9496], ["O", 0.3435, 0.1366, 0.9968], ["Er", 0.3573, 0.5164, 0.4873], ["O", 0.3588, 0.5357, 0.8148], ["O", 0.1118, 0.2895, 0.4631], ["Er", 0.9467, 0.949, 0.3517], ["O", 0.645, 0.779, 0.0176], ["O", 0.8654, 0.6824, 0.7948], ["O", 0.2275, 0.2822, 0.2637], ["Si", 0.3746, 0.8831, 0.1541], ["Si", 0.4642, 0.6544, 0.2754], ["Er", 0.9393, 0.3149, 0.4066], ["Er", 0.5106, 0.406, 0.144], ["O", 0.8245, 0.2794, 0.5195], ["O", 0.1652, 0.255, 0.8556], ["O", 0.448, 0.8106, 0.911], ["Si", 0.8919, 0.6272, 0.4509], ["O", 0.8335, 0.3457, 0.2008], ["Si", 0.035, 0.0907, 0.1001], ["Si", 0.1327, 0.0101, 0.589], ["O", 0.7441, 0.0271, 0.9208], ["O", 0.6784, 0.1386, 0.4165], ["O", 0.182, 0.7459, 0.3755], ["O", 0.7658, 0.1442, 0.1054], ["O", 0.6835, 0.8718, 0.7035], ["O", 0.7419, 0.0912, 0.6361], ["O", 0.3126, 0.134, 0.7553], ["O", 0.5872, 0.6726, 0.3195], ["Si", 0.1557, 0.7856, 0.7416], ["Er", 0.2604, 0.2737, 0.0896], ["O", 0.8132, 0.5219, 0.0472], ["O", 0.8256, 0.4715, 0.7234], ["O", 0.3243, 0.6435, 0.5976], ["O", 0.7664, 0.7083, 0.2158], ["O", 0.4161, 0.2238, 0.586], ["Si", 0.3585, 0.1037, 0.637], ["O", 0.9452, 0.7407, 0.3806], ["Er", 0.0729, 0.614, 0.3169], ["O", 0.6744, 0.4967, 0.2184], ["Si", 0.8185, 0.6118, 0.6844], ["O", 0.3629, 0.4291, 0.0311], ["O", 0.8841, 0.9087, 0.6878], ["Si", 0.0745, 0.3478, 0.8809], ["O", 0.239, 0.4388, 0.6497], ["O", 0.6509, 0.3635, 0.0497], ["O", 0.3479, 0.8791, 0.4755], ["O", 0.2982, 0.66, 0.9761], ["O", 0.9953, 0.6255, 0.14], ["Si", 0.1599, 0.3538, 0.3441], ["O", 0.1779, 0.644, 0.7417], ["O", 0.302, 0.8905, 0.2564], ["Si", 0.6196, 0.7465, 0.6912], ["O", 0.6193, 0.2813, 0.5603], ["Si", 0.7184, 0.2032, 0.5345], ["O", 0.0423, 0.0199, 0.4834], ["O", 0.8894, 0.8522, 0.9167], ["O", 0.9648, 0.5124, 0.4309], ["O", 0.4435, 0.5155, 0.2618], ["O", 0.2453, 0.8535, 0.8276], ["Si", 0.9224, 0.8126, 0.7948], ["Si", 0.8874, 0.3534, 0.7831], ["Si", 0.6596, 0.996, 0.4041], ["Er", 0.845, 0.7144, 0.0701], ["O", 0.4489, 0.2291, 0.1579], ["Er", 0.9836, 0.4439, 0.0918], ["O", 0.8883, 0.1437, 0.317], ["O", 0.4633, 0.9861, 0.1469], ["O", 0.2124, 0.4812, 0.3764], ["O", 0.6971, 0.6509, 0.6442], ["O", 0.8955, 0.6515, 0.586], ["O", 0.4815, 0.44, 0.596], ["Si", 0.3258, 0.7974, 0.9364], ["Si", 0.7658, 0.9516, 0.6314], ["O", 0.9654, 0.0522, 0.9814], ["O", 0.0135, 0.3532, 0.7399], ["Si", 0.5533, 0.7208, 0.9385], ["O", 0.1558, 0.8651, 0.6211], ["O", 0.4343, 0.7527, 0.1643]]}, "run_times": ["r²SCAN and HSE06 on the channel's crystal in our DFT code (8 atoms): 8 s on 16 vCPUs (Intel Xeon).", "melt, quench and vibrations of the glass with PET-MAD, 6 runs (114 atoms): 875 to 1,836 s each on 4 vCPUs (AMD EPYC, Intel Xeon).", "r²SCAN relaxation of the glass in our DFT code, 6 runs (114 atoms): 257 to 778 s each on 16 vCPUs (AMD EPYC, Intel Xeon).", "levels of the glass in our DFT code, once with HSE06 and twice with dielectric-dependent PBE0, 6 runs (114 atoms): 274 to 565 s each on 16 vCPUs (AMD EPYC).", "melt and quench of the insulator on the channel with PET-MAD, 10 runs (277 atoms): 993 to 1,587 s each on 16 vCPUs (AMD EPYC).", "r²SCAN relaxation of the stack in our DFT code, 10 runs (373 atoms): 217 to 837 s each on 16 vCPUs (AMD EPYC, Intel Xeon)."]}